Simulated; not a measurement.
{"formula": "Fe7C3", "space_group": "Pnma", "property": "relaxed structure and ground state", "method": {"name": "B3LYP", "program": "dft", "in_general": "The crystal is relaxed with density functional theory in a plane-wave PAW code, using B3LYP, a hybrid functional that was fitted to molecules, with a fifth of exact exchange, with spin. DFT starts from a learned potential's guess (PET-MAD or PET-OMat) where that lies near the starting structure, and from the starting structure too where the guess goes far. A few collinear magnetic orders are tried wherever a moment survives, and the relaxation keeps the starting symmetry unless such an order lowers it. All this is at 0 K, for perfectly ordered crystals, without zero-point energy, spin–orbit coupling, a Hubbard U or long-range dispersion forces. Here r²SCAN relaxes each crystal first and searches its magnetic orders. B3LYP then relaxes it again on a coarser k-mesh, and its energy is corrected to the usual mesh by the change that r²SCAN shows between the two. In HSE06, where we tested it, that leaves an error of about 2 meV per atom in an insulator, and up to 20 in a metal. Where both functionals give a crystal no moments and a gap of over 0.15 eV, and r²SCAN shows that the coarser mesh displaces its structure, that is corrected in the same way.", "caveats": ["In a magnetic alloy or element, B3LYP has several states of the d orbitals, and one of lower symmetry may lie below this one. In our tests in HSE06 one did in four of eight such metals, by 0.04 to 0.21 eV per atom. Opposed spins can themselves lower the symmetry and reach such a state, so the difference between the two orders may be off by as much."]}, "notes": ["In a magnetic alloy or element, B3LYP has several states of the d orbitals, and one of lower symmetry may lie below this one. In our tests in HSE06 one did in four of eight such metals, by 0.04 to 0.21 eV per atom. Opposed spins can themselves lower the symmetry and reach such a state, so the difference between the two orders may be off by as much.", "B3LYP began from r²SCAN's result, and ran on a coarser k-mesh. Its energy is corrected to the usual mesh by the change that r²SCAN shows between the two, which in a metal leaves it uncertain by 5 to 20 meV per atom."], "values": {"volume_Å3_per_atom": 10.24, "density_g_per_cm3": 6.92, "formation_energy_eV_per_atom": 0.376, "band_gap_eV": 0.0, "magnetic_order": "antiferromagnetic", "net_spin_moment_μB_per_formula_unit": 0.0, "largest_atomic_spin_moment_μB": 2.86}, "structure": {"cell": {"a": 4.857, "b": 6.696, "c": 12.594}, "sites": [["Fe", "4c", 0.1, 0.25, 0.1244], ["Fe", "4c", 0.1688, 0.25, 0.9177], ["Fe", "4c", 0.1806, 0.25, 0.7064], ["Fe", "8d", 0.1326, 0.0677, 0.316], ["Fe", "8d", 0.2792, 0.5606, 0.0366], ["C", "4c", 0.4583, 0.25, 0.0523], ["C", "8d", -0.0254, 0.0325, 0.8282]], "relaxed_in": "B3LYP", "starting_structure": "a calculated one from the Materials Project", "before_relaxation": {"space_group": "Pnma", "cell": {"a": 4.517, "b": 6.857, "c": 11.762}, "sites": [["Fe", "4c", 0.077, 0.25, 0.1279], ["Fe", "4c", 0.2754, 0.25, 0.9123], ["Fe", "4c", 0.3022, 0.25, 0.6994], ["Fe", "8d", 0.058, 0.0637, 0.309], ["Fe", "8d", 0.2476, 0.5663, 0.0162], ["C", "4c", 0.4674, 0.25, 0.0613], ["C", "8d", 0.0436, 0.0261, 0.8521]]}}, "notes_on_the_results": {"notes": ["Relaxed Fe₇C₃: space group Pnma, 40 atoms in the primitive cell, 10.24 Å³ per atom, 6.92 g/cm³", "Neighbours: Fe1 has 3 C (1 at 1.96 and 2 at 2.02 Å) and 7 Fe at 2.51 to 2.71 Å. Fe2 has 3 C (2 at 2.07 and 1 at 2.20 Å) and 12 Fe at 2.58 to 3.02 Å. Fe3 has 4 C (2 at 2.09 and 2 at 2.34 Å, the nearest two 89° apart) and 11 Fe at 2.49 to 2.94 Å. Fe4 has 3 C (1 at 2.01, 1 at 2.03 and 1 at 2.23 Å) and 8 Fe at 2.44 to 2.81 Å. Fe5 has 3 C (1 at 2.11, 1 at 2.12 and 1 at 2.26 Å) and 8 Fe at 2.47 to 2.81 Å. C1 has 8 Fe at 1.96 to 2.26 Å. C2 has 7 Fe at 2.01 to 2.34 Å.", "Formation energy: 0.376 eV per atom, from ferromagnetic bcc Fe (space group Im-3m) and graphite (space group P6_3/mmc).", "Magnetism: antiferromagnetic, with no net moment. Spins are parallel out to 2.63 Å, and opposed in all of the Fe2–Fe3 pairs at 2.66 Å and in none of the Fe2–Fe4 pairs at 2.66 Å. The moments within atomic spheres, whose radii are about 0.4 of each atom's shortest bond and so grow with it, are Fe1 ±2.40, Fe2 ±2.86, Fe3 ±2.76, Fe4 ±2.77, Fe5 ±2.76, C1 ±0.10, C2 ±0.07 μB. r²SCAN searched the magnetic orders from 41 collinear starts, and its best with opposed spins was then relaxed in B3LYP, as were parallel spins. In B3LYP it lies 31 meV per Fe below them, give or take 29 on these k-meshes. In r²SCAN itself, the best order with opposed spins lies 45 meV per Fe above parallel spins.", "r²SCAN had relaxed the crystal to 9.12 Å³ per atom.", "Band gap (B3LYP): none, so it is a metal."]}, "run_times": {"this_calculation": ["The learned potential PET-OMat, first guess at the structure, which DFT may not use (40 atoms): 9 s on 4 vCPUs (AMD EPYC).", "r²SCAN single point, 50 runs: from 19 s (40 atoms, 120 k-points, light settings) to 6.6 min (40 atoms, 240 k-points, spin-polarised) on 16 vCPUs, summing to 52 min.", "r²SCAN relaxation, 4 runs (40 atoms, spin-polarised): from 2.0 min (126 k-points, 7 steps) to 2.8 min (96 k-points, 9 steps) on 16 vCPUs (AMD EPYC), summing to 9.7 min.", "B3LYP single point, 4 runs (40 atoms, 30 k-points, spin-polarised): 24 to 29 min each on 32 vCPUs (AMD EPYC), summing to 1.8 h.", "B3LYP relaxation, 3 runs (40 atoms, 30 k-points, spin-polarised): from 28 min (2 steps) to 6.5 h (22 steps) on 32 vCPUs (AMD EPYC), summing to 11 h.", "Together these used 411 vCPU-hours."]}}